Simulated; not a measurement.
{"formula": "SrCaZnSbAs", "space_group": "Cmc2_1", "property": "band gap under pressure", "method": {"name": "r²SCAN+rVV10, from cells of slightly less and more volume with the shape and atoms relaxed, at 0 K", "program": "dft", "known_error": "In our tests of r²SCAN on nine mostly stiff crystals without moments, the gap's dE/d ln V was on average 1.0 eV from the measured one and its dE/dP 7 meV per GPa, though a soft crystal's error per GPa can be many times that."}, "notes": ["The slopes leave out spin–orbit coupling, which can change them.", "The remaining notes are on the crystal's structure and ground state.", "Without spin–orbit coupling, a narrow gap in r²SCAN+rVV10 of a compound of Sb, Te, Hg or Tl can be too wide as well as too narrow.", "With spin–orbit coupling a gap in r²SCAN+rVV10 is usually too narrow, so it needn't be nearer the real one than the gap without."], "caution": "Some of these results are doubtful; see the notes after them.", "values": {"gap_slope_with_pressure_meV_per_GPa": -37.4, "gap_slope_with_log_volume_eV": 1.77, "least_direct_gap_slope_with_log_volume_eV": null, "hydrostatic_bulk_modulus_GPa": 47.4}, "structure": {"cell": {"a": 4.406, "b": 17.424, "c": 6.981}, "sites": [["Sr", "4a", 0, 0.1928, 0], ["Ca", "4a", 0, 0.0167, 0.2731], ["Zn", "4a", 0, 0.4113, 0.1219], ["Sb", "4a", 0, 0.165, 0.516], ["As", "4a", 0, 0.4427, 0.4902]], "relaxed_in": "r²SCAN+rVV10", "starting_structure": "a calculated one from the Open Quantum Materials Database"}, "ground_state": {"method": "r²SCAN+rVV10", "program": "dft", "energy_above_hull_meV_per_atom": 0, "band_gap_eV": 0.73, "band_gap_with_spin_orbit_eV": 0.6, "magnetic_order": "none"}, "notes_on_the_results": {"notes": ["With 2% less and more volume (steps of 0.02 in ln V), and the shape and atoms relaxed, the pressure changes by +0.99 and −0.91 GPa, which is a bulk modulus of 47.4 GPa. Each 1% of volume changes a by 0.23%, b by 0.34% and c by 0.43%.", "The r²SCAN+rVV10 gap changes by −37 meV when squeezed and by +34 meV when stretched, so dE/d ln V is 1.77 eV and dE/dP is −37.4 meV per GPa.", "The least direct gap changes by −20 meV when squeezed and by +11 meV when stretched. Those make no single slope. The squeezed side alone gives a dE/d ln V of 1.00 eV and the stretched side 0.57, and neither counts as a result."]}, "run_times": {"this_property": ["r²SCAN+rVV10 relaxation in a fixed cell, 6 runs (10 atoms, 162 k-points): from 18 s (2 steps) to 35 s (5 steps) on 16 vCPUs (AMD EPYC), summing to 2.5 min.", "r²SCAN+rVV10 single point with band energies, 3 runs (10 atoms, 120 k-points): from 10 s to 12 s (both of those: bands at 35 k-points) on 16 vCPUs (AMD EPYC), summing to 33 s.", "Together these used 48 vCPU-minutes."]}}